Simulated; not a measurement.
{"formula": "K2NaInF6", "space_group": "Fm-3m", "property": "band gap under pressure", "method": {"name": "r²SCAN, from cells of slightly less and more volume with the shape and atoms relaxed, at 0 K", "program": "dft", "known_error": "In our tests of r²SCAN on nine mostly stiff crystals without moments, the gap's dE/d ln V was on average 1.0 eV from the measured one and its dE/dP 7 meV per GPa, though a soft crystal's error per GPa can be many times that."}, "notes": ["The remaining notes are on the crystal's structure and ground state.", "A real form can lie above another if it is made at high pressure or temperature. DFT can also misrank two forms, as r²SCAN puts rutile above anatase, and hcp Co above bcc.", "The gap of a halide in r²SCAN is typically 25 to 35% too narrow, by our tests."], "values": {"gap_slope_with_pressure_meV_per_GPa": 77.6, "gap_slope_with_log_volume_eV": -3.6, "least_direct_gap_slope_with_log_volume_eV": -4.26, "hydrostatic_bulk_modulus_GPa": 46.4}, "structure": {"cell": {"a": 8.539}, "sites": [["K", "8c", 0.25, 0.25, 0.25], ["Na", "4a", 0, 0, 0], ["In", "4b", 0.5, 0.5, 0.5], ["F", "24e", 0.258, 0, 0]], "relaxed_in": "r²SCAN", "starting_structure": "a calculated one from the Materials Project"}, "ground_state": {"method": "r²SCAN", "program": "dft", "energy_above_hull_meV_per_atom": 10, "band_gap_eV": 6.41, "magnetic_order": "none"}, "notes_on_the_results": {"notes": ["With 2% less and more volume (steps of 0.02 in ln V), and the shape and atoms relaxed, the pressure changes by +0.98 and −0.87 GPa, which is a bulk modulus of 46.4 GPa.", "The r²SCAN gap changes by +73 meV when squeezed and by −71 meV when stretched, so dE/d ln V is −3.60 eV and dE/dP is 77.6 meV per GPa.", "The least direct gap changes by +87 meV when squeezed and by −83 meV when stretched, so its dE/d ln V is −4.26 eV and its dE/dP is 91.9 meV per GPa.", "The remaining notes are on the crystal's structure and ground state.", "The crystal lies 10 meV per atom above another structure of this formula, one from OQMD in space group P2_1/c."]}, "run_times": {"this_property": ["r²SCAN relaxation in a fixed cell, 3 runs (10 atoms, 6×6×6 k-mesh): from 6 s (1 step) to 10 s (3 steps) on 4 vCPUs (AMD EPYC), summing to 25 s.", "r²SCAN single point with band energies, 3 runs (10 atoms, 4×4×4 k-mesh, bands at 22 k-points): 6 s each on 4 vCPUs (AMD EPYC), summing to 18 s.", "Together these used 2.9 vCPU-minutes."]}}